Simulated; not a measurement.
{"reaction": "[SnEt2]2 → 2 SnEt2", "what": "Splitting the dimer of diethyltin, in the gas", "ligands": {"Et": "ethyl"}, "about": "Each species is calculated as one uncharged molecule in vacuum, in its lowest form found, whatever its form in a real solid, liquid or vapour. Molecules are chosen to fill series, and some have never been made.", "series": ["Splitting the dimer of MEt2, in the gas", "Splitting the dimer of SnZ2, in the gas"], "method": {"program": "The DFT code, in Gaussian basis sets, with all electrons and scalar relativity (X2C).", "structures": "Shapes, conformers and spins were searched with the learned potential OrbMol-v2. The lowest few of each spin were then relaxed in PBE0-D3(BJ), which also gave the harmonic vibrations. That used x2c-TZVPPall on C and H, and the energies' basis on other atoms.", "energies": "Single points on those structures, each with a search for lower electronic states, in x2c-TZVPPall (quadruple zeta from K on) with added diffuse functions, and with no counterpoise correction. Open shells are unrestricted, and so is a singlet where that lowers it. Each species has the spin that is lowest in ωB97M-V, which is the main method. ωB97M(2) is a double hybrid.", "CCSD(T)": "On restricted Hartree–Fock orbitals, in x2c-TZVPPall, plus MP2's change on going to x2c-QZVPPall with added diffuse functions. Hf to Hg instead have cc-pwCVTZ-PP and cc-pwCVQZ-PP, with core potentials. The valence is correlated, with any shells just under it, and the rest is frozen. It isn't extrapolated to a complete basis.", "thermal_terms": "An ideal gas at 1 bar, of rigid rotors with PBE0-D3(BJ)'s unscaled harmonic vibrations. The entropy of modes under about 100 cm⁻¹ is damped by Grimme's formula. Only one conformer counts, so entropies and free energies of floppy molecules are rough. All the methods share these terms, and the spin–orbit shift.", "charges_and_bond_orders": "Intrinsic charges and spin populations come from the DFT code's own form of intrinsic atomic orbitals, and bond orders are Wiberg–Mayer indices in similar orbitals.", "spin_orbit_coupling": "Its shift is that of self-consistent two-component PBE0, in a triple-zeta basis with spin–orbit core potentials on heavy atoms. A light degenerate radical has its first-order lowering instead, and a free F, Cl or Br atom has its hydride's shift plus that lowering (an atom's from the DFT code's built-in PBE atom)."}, "check_against_measurements": "On 20 measured enthalpies of splitting dimers (halides of Li, Na, K, Al, Ga, In, Sn and Fe, and Al2Me6), ωB97M-V is off by a mean of 5 kJ/mol (3.1%), and passes the marks that were set beforehand. Its changes between like molecules are 14% off, and 28 of the 28 clear ones have the right sign. The other methods' mean errors are PBE0-D3(BJ) 3.7%, r²SCAN-D4 3.7%, ωB97M(2) 2.9%, CCSD(T) 1.5% on 12. CCSD(T)'s leaves out 2 cases with a free Cu atom or opposed spins, withheld by a rule made after this check showed that such values can be far off.", "check_of_the_search": "Of 139 random reactions that were searched again, with 2.5 times the effort and other random starts, 0 of 263 species and 2 of 32 saddles came out over 4 kJ/mol lower. The largest fall in a barrier was 41 kJ/mol (13%). The reaction enthalpies moved by a mean of 0.1 kJ/mol (0.04%). That leaves out 1 whose repeat hadn't ended.", "products_less_reactants": {"enthalpy_at_298_K_kJ_per_mol": {"ωB97M-V": 124.7, "PBE0-D3(BJ)": 135.5, "r²SCAN-D4": 130.4, "ωB97M(2)": 130.1, "CCSD(T)": 128.1}, "agreement": "The 5 values agree on its sign. They span 11 kJ/mol, or 9% of ωB97M-V's.", "its_parts_kJ_per_mol": {"ωB97M-V electronic energy": 136.7, "spin–orbit shift": -0.5, "PBE0-D3(BJ) zero-point energy": -11.3, "heating to 298 K": -0.2}, "PBE0-D3(BJ)_entropy_at_298_K_J_per_mol_K": 176, "ωB97M-V_Gibbs_energy_at_1_bar_kJ_per_mol": {"298 K": 72, "500 K": 34, "700 K": -4}, "D3(BJ)_dispersion's_part_of_PBE0's_value_kJ_per_mol": 23.2}, "ceilings_on_the_rate": {"method": "A rough ceiling, as no path was searched: the equilibrium constant, times the rate at which the two products would rejoin if every collision of hard spheres 5 Å across did so, and at most kT/h. A barrier to rejoining, a change of spin or the need to line up makes the real rate lower, perhaps by powers of ten. It's the forward rate alone, in the high-pressure limit, so a small molecule at a reactor's pressure can be far slower, and a surface far faster. The rates aren't checked against measurements, and an error of 10 kJ/mol changes one 8-fold at 300 °C. The methods share their entropies, whose error can be tenfold too, and isn't in the spread.", "200 °C": {"log10_of_the_rate_per_s": {"ωB97M-V": 5.0, "PBE0-D3(BJ)": 3.8, "r²SCAN-D4": 4.3, "ωB97M(2)": 4.4, "CCSD(T)": 4.6}, "spread_across_methods_in_powers_of_ten": 1.2, "in_ωB97M-V": {"set_by": "the products' parting", "ΔH_kJ_per_mol": 123, "log10_of_the_prefactor_of_exp(−ΔH/RT)_per_s": 18.6}}, "300 °C": {"log10_of_the_rate_per_s": {"ωB97M-V": 7.4, "PBE0-D3(BJ)": 6.4, "r²SCAN-D4": 6.9, "ωB97M(2)": 6.9, "CCSD(T)": 7.1}, "spread_across_methods_in_powers_of_ten": 1.0, "in_ωB97M-V": {"set_by": "the products' parting", "ΔH_kJ_per_mol": 122, "log10_of_the_prefactor_of_exp(−ΔH/RT)_per_s": 18.5}}, "400 °C": {"log10_of_the_rate_per_s": {"ωB97M-V": 9.1, "PBE0-D3(BJ)": 8.3, "r²SCAN-D4": 8.7, "ωB97M(2)": 8.7, "CCSD(T)": 8.9}, "spread_across_methods_in_powers_of_ten": 0.8, "in_ωB97M-V": {"set_by": "the products' parting", "ΔH_kJ_per_mol": 120, "log10_of_the_prefactor_of_exp(−ΔH/RT)_per_s": 18.5}}}, "species": [{"species": "[SnEt2]2", "name": "diethyltin dimer", "formula": "C8H20Sn2", "spin": "singlet", "starts_relaxed": {"by the learned potential": 76, "by DFT, until clearly higher": 4}, "in_PBE0-D3(BJ)": {"bonds_to_the_centre": [{"ligand": "Et", "count": 3, "distances_Å": {"Sn–C": 2.181}, "bond_order": 0.87, "relaxed_force_constant_N_per_m": 182, "ligand's_intrinsic_charge_e": -0.26}, {"ligand": "Et", "count": 1, "distances_Å": {"Sn–C": 2.211}, "bond_order": 0.92, "relaxed_force_constant_N_per_m": 164, "ligand's_intrinsic_charge_e": -0.27}], "distance_between_the_centres_Å": 2.876, "bond_order_between_the_centres": 0.94, "centre's_charge_e": {"intrinsic": 0.32, "Bader": 0.54}, "dipole_moment_D": 0.62, "highest_filled_level_eV": -5.49, "orbital_gap_eV": 2.73, "zero_point_energy_kJ_per_mol": 679.9, "entropy_at_298_K_J_per_mol_K": 588, "strongest_harmonic_infrared_bands_[cm⁻¹,km/mol]": [[499, 45], [675, 62], [3026, 199], [3088, 111], [3113, 98]], "atoms_Å": "Sn 0.000 0.000 0.000; C -2.178 -1.388 -3.567; C -2.002 0.122 -3.616; H -1.374 -1.872 -3.005; H -2.183 -1.832 -4.568; H -3.117 -1.670 -3.085; H -2.794 0.584 -4.212; H -1.055 0.393 -4.088; C -2.115 -1.453 1.626; C -1.177 -1.810 0.476; H -2.839 -0.688 1.334; H -2.687 -2.321 1.968; H -1.574 -1.074 2.499; H -0.490 -2.605 0.775; H -1.742 -2.160 -0.389; Sn -2.090 1.077 -1.656; C -4.531 1.596 0.207; C -4.119 0.708 -0.956; H -3.900 1.435 1.085; H -5.565 1.414 0.517; H -4.452 2.656 -0.048; H -4.771 0.872 -1.818; H -4.208 -0.349 -0.694; C -3.121 3.690 -2.955; C -2.013 3.217 -2.026; H -4.111 3.463 -2.551; H -3.082 4.770 -3.124; H -3.058 3.209 -3.934; H -1.029 3.450 -2.440; H -2.071 3.726 -1.061"}}, {"species": "SnEt2", "name": "diethyltin", "formula": "C4H10Sn", "spin": "singlet", "spins_tried": ["singlet", "triplet"], "starts_relaxed": {"by the learned potential": 38, "by DFT, until clearly higher": 5}, "in_PBE0-D3(BJ)": {"bonds_to_the_centre": [{"ligand": "Et", "count": 2, "distances_Å": {"Sn–C": 2.199}, "bond_order": 0.92, "relaxed_force_constant_N_per_m": 173, "ligand's_intrinsic_charge_e": -0.3}], "angles_degrees": {"C–Sn–C": [93]}, "centre's_charge_e": {"intrinsic": 0.6, "Bader": 0.86}, "dipole_moment_D": 0.56, "highest_filled_level_eV": -5.76, "orbital_gap_eV": 3.44, "zero_point_energy_kJ_per_mol": 334.3, "entropy_at_298_K_J_per_mol_K": 382, "strongest_harmonic_infrared_bands_[cm⁻¹,km/mol]": [[482, 43], [3017, 55], [3027, 114], [3087, 52], [3104, 81]], "atoms_Å": "Sn 0.000 0.000 0.000; C 0.082 1.369 2.866; C -0.656 1.427 1.539; H -0.001 0.383 3.330; H -0.299 2.098 3.588; H 1.149 1.568 2.741; H -1.730 1.245 1.673; H -0.587 2.424 1.087; C -1.441 0.079 -2.831; C -1.435 0.769 -1.477; H -0.466 0.140 -3.320; H -2.173 0.516 -3.518; H -1.681 -0.983 -2.741; H -2.422 0.721 -1.001; H -1.216 1.839 -1.578"}}], "notes_on_the_results": {"remarks": ["The dimer is held by a bond between its centres, with no bridge."]}, "run_times": ["search over shapes, conformers and spins, with the learned potential OrbMol-v2, 2 runs (15 to 30 atoms): 90 to 401 s each on 4 vCPUs (AMD EPYC).", "PBE0-D3(BJ) relaxations and vibrations, in the DFT code (30 atoms): 1,042 s on 16 vCPUs (AMD EPYC).", "single points in four functionals, with PBE0's charges and bond orders, in the DFT code (30 atoms): 479 s on 16 vCPUs (AMD EPYC).", "PBE0-D3(BJ) relaxations and vibrations, in the DFT code (15 atoms): 160 s on 8 vCPUs (AMD EPYC).", "single points in four functionals, with PBE0's charges and bond orders, in the DFT code (15 atoms): 140 s on 8 vCPUs (AMD EPYC).", "PBE0 single points without and with spin–orbit coupling, in the DFT code (30 atoms): 75 s on 8 vCPUs (AMD EPYC).", "CCSD(T) in a triple-zeta basis, and MP2 in a quadruple-zeta one, in the DFT code (30 atoms): 68 s on one H100.", "PBE0 single points without and with spin–orbit coupling, in the DFT code (15 atoms): 15 s on 4 vCPUs (AMD EPYC).", "CCSD(T) in a triple-zeta basis, and MP2 in a quadruple-zeta one, in the DFT code (15 atoms): 60 s on 16 vCPUs (AMD EPYC)."]}